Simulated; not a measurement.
{"formula": "Li3Mg2MoO6", "space_group": "C2/m", "property": "effective masses", "method": {"name": "r²SCAN+U without spin–orbit coupling or phonons, as the bare bands' conductivity masses, averaged over each edge's carriers at 300 K", "program": "The DFT code and BoltzTraP2 26.3.1"}, "notes": ["A carrier's mass is the harmonic mean over directions.", "The distance to the next band is the least at one k-point, among the states within 0.1 eV of the edge.", "The moments are held in their order, which a real crystal may have lost at 300 K. Another order, even of nearly the same energy, can halve or double a heavy mass.", "Values are capped at 50 mₑ. A heavier mass is only rough, and the interpolation's noise can make it far too light.", "These masses can depend strongly on the U, and with the same U two codes differed by a quarter in one of our tests. Real carriers in such a crystal may hop as small polarons, which are left out.", "The remaining notes are on the crystal's structure and ground state.", "The gap in r²SCAN+U may be too narrow, but a U on Mo or W can also open a gap in a crystal that is really a metal.", "r²SCAN+U can choose the wrong magnetic order, or give one to a crystal that really has none.", "A U can give moments to a compound with one d electron that really has none, as it does the metal SrVO₃, and VO₂, whose ions really pair."], "caution": "Some of these results are doubtful; see the notes after them.", "values": {"electron_mass_mₑ": 5.1, "electron_masses_by_direction_mₑ": {"along a": 1.9, "normal to the ab plane": 23, "along b": 38}, "electron_density_of_states_mass_mₑ": 9.4, "effective_density_of_conduction_states_at_300_K_per_cm3": 7.3e+20, "distance_to_the_next_conduction_band_of_its_spin_eV": 0.14, "hole_mass_mₑ": 13, "hole_masses_by_direction_mₑ": {"along b": 6.5, "at 5° from the normal to the bc plane": 18, "at 5° from c": "over 50"}, "hole_density_of_states_mass_mₑ": 17, "effective_density_of_valence_states_at_300_K_per_cm3": 1.7e+21, "distance_to_the_next_valence_band_of_its_spin_eV": 1.55}, "structure": {"cell": {"a": 5.121, "b": 9.021, "c": 5.085, "beta": 108.82}, "sites": [["Li", "2a", 0, 0, 0], ["Li", "4g", 0, 0.3205, 0], ["Mg", "4h", 0, 0.1703, 0.5], ["Mo", "2d", 0, 0.5, 0.5], ["O", "4i", 0.2595, 0, 0.72], ["O", "8j", 0.2374, 0.3384, 0.7341]], "relaxed_in": "r²SCAN+U (U = 2.7 eV on Mo)", "starting_structure": "a calculated one from the Alexandria database"}, "ground_state": {"method": "r²SCAN+U", "program": "dft", "energy_above_hull_meV_per_atom": 30, "magnetic_order": "antiferromagnetic"}, "notes_on_the_results": {"notes": ["Holes: 6.53 mₑ along b, 18.5 at 5° from the normal to the bc plane and 61 at 5° from c, with a harmonic mean of 13.4. Their density-of-states mass, with all bands and valleys, is 16.6 mₑ. At the edge's own wavevector, the next band of its spin lies 1.80 eV lower. Among the states within 0.1 eV of the edge, that vertical distance falls to about 1.55 eV.", "The magnetic cell is twice as large as the crystal's primitive cell. That folds the bands, so the next band can be the same one, brought from another wavevector."], "on_the_method": {"known_error": "We have no test on magnets or on bands as narrow as its electrons' and holes', whose masses depend strongly on the functional and the U, and whose real carriers often hop as small polarons."}}, "run_times": {"this_property": ["r²SCAN+U single point with band energies, 5 runs (24 atoms, 192 k-points, spin-polarised): from 18 s (bands at 1 k-point) to 87 s (bands at 320 k-points) on 16 vCPUs (Intel Xeon), summing to 4.4 min.", "BoltzTraP2, band interpolation and Boltzmann transport (24 atoms, 6 bands, 333 irreducible k-points): 4 s on 4 vCPUs (AMD EPYC).", "Together these used 70 vCPU-minutes."]}}